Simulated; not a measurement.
{"series": "Ions by the loss of CO from M(acac)(CO)2, in the gas", "what_changes": "the central atom, M", "about": "These values are gathered from the members' own records, and the series may have further members that aren't given here. A pair of members is compared in the methods that have both. The methods disagree on it if two put it in opposite orders, each by more than any stated margin, and it's otherwise too close to tell if one is within that margin. Signs are counted likewise. A percentage is null where the mean size is within the margin. Agreement between methods doesn't show that they're right.", "quantities": [{"quantity": "the threshold at 0 K of dissociative ionisation, in eV", "methods_and_checks": ["A threshold is the least energy that an electron has to bring for the parts at rest, with no barrier or resonance calculated, and a negative one means that the step gives out energy. Single points in PySCF, in a triple-zeta basis with diffuse functions (quadruple zeta for CCSD(T)), on ωB97X-D3(BJ) structures, with a shared spin–orbit shift and, unless the value is vertical, zero-point energy. A member may never have been made. Each ion has the lowest form that any start reached. Other isomers weren't searched for, and may lie lower. The check that follows covers only the members that are marked as within it. On 16 measured thresholds of dissociative ionisation (of halomethanes, three hydrides and three carbonyls), ωB97M-V is off by a mean of 0.25 eV (2.1%), which passes the limit of 3% that was set beforehand, as do its trends."], "members": [{"member": "e⁻ + Ru(acac)(CO)2 → Ru(acac)(CO)⁺ + CO + 2 e⁻", "note": "ωB97M-V lies 0.35 eV outside the other functionals' range for this value, so the main value is unsure. In smaller compounds of transition metals where it did so, CCSD(T) usually lay towards the others.", "ωB97M-V": 9.22, "PBE0-D3(BJ)": 9.57, "r²SCAN-D4": 9.7, "B2GP-PLYP-D3(BJ)": 9.74}, {"member": "e⁻ + Ir(acac)(CO)2 → Ir(acac)(CO)⁺ + CO + 2 e⁻", "note": "ωB97M-V lies 0.38 eV outside the other functionals' range for this value, so the main value is unsure. In smaller compounds of transition metals where it did so, CCSD(T) usually lay towards the others.", "ωB97M-V": 10.15, "PBE0-D3(BJ)": 10.53, "r²SCAN-D4": 10.71, "B2GP-PLYP-D3(BJ)": 10.81}], "agreement": {"margin": 0.05, "all methods": {"on_each_member's_sign": {"agree": 2, "disagree": 0}, "on_each_pair's_order": {"agree": 1, "disagree": 0}}, "PBE0-D3(BJ) against ωB97M-V": {"on_each_member's_sign": {"agree": 2, "disagree": 0}, "on_each_pair's_order": {"agree": 1, "disagree": 0}, "mean_difference": 0.365, "mean_absolute_difference_as_percent_of_the_mean_size": 3.8, "mean_absolute_difference_in_changes_between_members_as_percent_of_their_mean_size": 3.2}, "r²SCAN-D4 against ωB97M-V": {"on_each_member's_sign": {"agree": 2, "disagree": 0}, "on_each_pair's_order": {"agree": 1, "disagree": 0}, "mean_difference": 0.52, "mean_absolute_difference_as_percent_of_the_mean_size": 5.4, "mean_absolute_difference_in_changes_between_members_as_percent_of_their_mean_size": 8.6}, "B2GP-PLYP-D3(BJ) against ωB97M-V": {"on_each_member's_sign": {"agree": 2, "disagree": 0}, "on_each_pair's_order": {"agree": 1, "disagree": 0}, "mean_difference": 0.59, "mean_absolute_difference_as_percent_of_the_mean_size": 6.1, "mean_absolute_difference_in_changes_between_members_as_percent_of_their_mean_size": 15.1}}}, {"quantity": "the threshold at 0 K of dissociative attachment, with the electron on what remains, in eV", "methods_and_checks": ["A threshold is the least energy that an electron has to bring for the parts at rest, with no barrier or resonance calculated, and a negative one means that the step gives out energy. Single points in PySCF, in a triple-zeta basis with diffuse functions (quadruple zeta for CCSD(T)), on ωB97X-D3(BJ) structures, with a shared spin–orbit shift and, unless the value is vertical, zero-point energy. A member may never have been made. Each ion has the lowest form that any start reached. Other isomers weren't searched for, and may lie lower. Thresholds of attachment aren't checked against measurements."], "members": [{"member": "e⁻ + Ru(acac)(CO)2 → Ru(acac)(CO)⁻ + CO", "note": "The singlet of Ru(acac)(CO)⁻ lies too close to its triplet to be sure of its spin.", "ωB97M-V": 1.0, "PBE0-D3(BJ)": 1.27, "r²SCAN-D4": 1.31, "B2GP-PLYP-D3(BJ)": 1.09}, {"member": "e⁻ + Ir(acac)(CO)2 → Ir(acac)(CO)⁻ + CO", "ωB97M-V": 1.25, "PBE0-D3(BJ)": 1.54, "r²SCAN-D4": 1.54, "B2GP-PLYP-D3(BJ)": 1.42}], "agreement": {"margin": 0.05, "all methods": {"on_each_member's_sign": {"agree": 2, "disagree": 0}, "on_each_pair's_order": {"agree": 1, "disagree": 0}}, "PBE0-D3(BJ) against ωB97M-V": {"on_each_member's_sign": {"agree": 2, "disagree": 0}, "on_each_pair's_order": {"agree": 1, "disagree": 0}, "mean_difference": 0.28, "mean_absolute_difference_as_percent_of_the_mean_size": 24.9, "mean_absolute_difference_in_changes_between_members_as_percent_of_their_mean_size": 8.0}, "r²SCAN-D4 against ωB97M-V": {"on_each_member's_sign": {"agree": 2, "disagree": 0}, "on_each_pair's_order": {"agree": 1, "disagree": 0}, "mean_difference": 0.3, "mean_absolute_difference_as_percent_of_the_mean_size": 26.7, "mean_absolute_difference_in_changes_between_members_as_percent_of_their_mean_size": 8.0}, "B2GP-PLYP-D3(BJ) against ωB97M-V": {"on_each_member's_sign": {"agree": 2, "disagree": 0}, "on_each_pair's_order": {"agree": 1, "disagree": 0}, "mean_difference": 0.13, "mean_absolute_difference_as_percent_of_the_mean_size": 11.6, "mean_absolute_difference_in_changes_between_members_as_percent_of_their_mean_size": 32.0}}}]}